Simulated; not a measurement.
{"formula": "Ni3Si", "space_group": "P6_3/mmc", "property": "Bader charges", "method": {"name": "r²SCAN, with Bader's analysis of the density", "program": "our DFT code", "known_error": "In our tests on over 100 crystals, our DFT code's and VASP's mean charges of an element differed by 0.01 e in the median, and by about 0.3 e at most, in perchlorates, where our DFT code's match a calculation with all the electrons."}, "notes": ["A Bader charge is not an oxidation state: in a salt it's usually smaller, and in an alloy it also counts how the atoms share the space.", "Our own script averages the atoms' charges, and gives any maximum of the density on a bond between two like atoms of a non-metal or metalloid to those atoms.", "Electrons between the atoms, as in an electride, count as an atom's unless the density has a maximum there."], "structure": {"cell": {"a": 4.934, "c": 3.954}, "sites": [["Ni", "6h", 0.8319, 0.6638, 0.25], ["Si", "2c", "1/3", "2/3", 0.25]], "relaxed_in": "r²SCAN", "starting_structure": "a calculated one from the Alexandria database"}, "values": {"mean_charges_e": {"Ni": -0.15, "Si": 0.44}, "mean_basin_volumes_Å3": {"Ni": 10.3, "Si": 10.7}}, "ground_state": {"method": "r²SCAN", "program": "our DFT code", "energy_above_hull_meV_per_atom": 31, "magnetic_order": "none"}, "notes_on_the_results": {"notes": ["The remaining notes are on the crystal's structure and ground state.", "The crystal lies 31 meV per atom above another structure of this formula, one from the Materials Project in space group Pm-3m."]}, "run_times": {"this_property": ["Our DFT code, r²SCAN single point with Bader charges (8 atoms, 1,300 k-points): 23 s on 4 vCPUs (AMD EPYC)."]}}